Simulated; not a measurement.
{"formula": "Ac3InO6", "space_group": "Cmc2_1", "property": "electric field gradients and quadrupole couplings", "method": {"name": "r²SCAN", "program": "dft", "known_error": "In our tests on 74 crystals, 83 quadrupole couplings of various elements lay typically 10% from the measured ones, and within 25% four times in five, though small ones can be far off."}, "notes": ["The gradients are for atoms at rest. Vzz is the tensor's principal value of largest size. A coupling is the size of eQVzz/h, for the isotope's tabulated quadrupole moment Q (Stone, IAEA, INDC(NDS)-0833, 2021). A site's number counts its element's sites in the structure's order.", "Spin–orbit coupling is left out, which can move the gradients at and beside In. In our tests it moved some heavy elements' by next to nothing, and Bi's in Bi₂Se₃ by over half.", "We haven't compared a gradient at Ac1 and Ac2 with measurement, so the known error doesn't cover it.", "The remaining notes are on the crystal's structure and ground state.", "The gap in r²SCAN is typically 20 to 30% too narrow, by our tests.", "With spin–orbit coupling a gap in r²SCAN is usually too narrow, so it needn't be nearer the real one than the gap without."], "caution": "The crystal's structure or ground state is in some doubt; see the notes after the results.", "structure": {"cell": {"a": 9.8, "b": 12.321, "c": 6.006}, "sites": [["In", "4a", 0, 0.1877, 0], ["Ac", "4a", 0, 0.3955, 0.433], ["Ac", "8b", 0.1952, 0.1071, 0.471], ["O", "4a", 0, 0.0357, 0.1507], ["O", "4a", 0, 0.2163, 0.665], ["O", "8b", 0.1563, 0.2619, 0.1808], ["O", "8b", 0.1588, 0.4882, 0.704]], "relaxed_in": "r²SCAN", "starting_structure": "a calculated one from the Alexandria database"}, "values": {"sites": {"In": {"Vzz_1e21_V_per_m2": -8.44, "asymmetry": 0.53, "Vzz_axis": "towards a neighbouring O", "isotope": "115In", "quadrupole_coupling_size_MHz": 157, "highest_NQR_line_MHz": 25.6}, "Ac1": {"Vzz_1e21_V_per_m2": 10.1, "asymmetry": 0.56}, "Ac2": {"Vzz_1e21_V_per_m2": -25.7, "asymmetry": 0.75}, "O1": {"Vzz_1e21_V_per_m2": 6.22, "asymmetry": 0.17, "isotope": "17O", "quadrupole_coupling_size_MHz": 3.85, "highest_NQR_line_MHz": 1.15}, "O2": {"Vzz_1e21_V_per_m2": 8.58, "asymmetry": 0.0, "isotope": "17O", "quadrupole_coupling_size_MHz": 5.31, "highest_NQR_line_MHz": 1.59}, "O3": {"Vzz_1e21_V_per_m2": 6.02, "asymmetry": 0.09, "isotope": "17O", "quadrupole_coupling_size_MHz": 3.73, "highest_NQR_line_MHz": 1.12}, "O4": {"Vzz_1e21_V_per_m2": -0.9, "asymmetry": 0.66, "isotope": "17O", "quadrupole_coupling_size_MHz": 0.56, "highest_NQR_line_MHz": 0.157}}}, "ground_state": {"method": "r²SCAN", "program": "dft", "energy_above_hull_meV_per_atom": 30, "magnetic_order": "none"}, "notes_on_the_results": {"notes": ["By Löwdin's projections, In's p orbital along the axis of Vzz holds 0.43 electrons, and the two across it 0.40 each on average. These counts move charge from anions to cations, so they compare only between sites with like neighbours, and to about 0.03 electron. In our tests an imbalance of under 0.2 electron followed the gradient poorly.", "The remaining notes are on the crystal's structure and ground state.", "Learned potentials relaxed some other structures of this formula and put them higher, and DFT didn't calculate them, so one may still be lower."]}, "run_times": {"this_property": ["r²SCAN single point with electric field gradients (20 atoms, 96 k-points): 97 s on 4 vCPUs (Intel Xeon).", "r²SCAN single point (20 atoms, 96 k-points): 2.2 min on 4 vCPUs (Intel Xeon).", "Together these used 15 vCPU-minutes."]}}